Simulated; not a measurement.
{"formula": "KBr2F8", "space_group": "C2/m", "property": "band gap", "method": {"name": "HSE06, without phonons or spin–orbit coupling", "program": "dft", "known_error": "We have no test on such magnets, and in our tests on 44 magnetic insulators of 3d metals HSE06 missed the measured gap by 0.7 eV on average."}, "notes": ["Whether the gap is direct is judged in the zone of the magnetic cell, which is twice as large as the crystal's primitive cell and folds its bands.", "The remaining notes are on the crystal's structure and ground state.", "r²SCAN+rVV10 can choose the wrong magnetic order, or give one to a crystal that really has none."], "caution": "The crystal's structure or ground state is in some doubt; see the notes after the results.", "values": {"band_gap_eV": 1.3, "gap_type": "indirect", "least_direct_gap_eV": 1.35, "sizes_of_the_largest_moments_within_atomic_spheres_μB": {"Br": 0.14}}, "structure": {"cell": {"a": 8.178, "b": 8.044, "c": 6.475, "beta": 117.98}, "sites": [["K", "2a", 0, 0, 0], ["Br", "4i", 0.3965, 0, 0.7261], ["F", "4i", 0.1758, 0, 0.74], ["F", "4i", 0.3682, 0, 0.2586], ["F", "8j", 0.098, 0.2688, 0.2615]], "relaxed_in": "r²SCAN+rVV10", "starting_structure": "a calculated one from the Alexandria database"}, "ground_state": {"method": "r²SCAN+rVV10", "program": "dft", "energy_above_hull_meV_per_atom": 56, "band_gap_eV": 0.45, "magnetic_order": "antiferromagnetic"}, "notes_on_the_results": {"notes": ["The remaining notes are on the crystal's structure and ground state.", "Another structure of this formula, one from Alexandria in space group P-1, lies 5 meV per atom below the crystal."]}, "run_times": {"this_property": ["HSE06 single point with band energies (22 atoms, 30 k-points, bands at 7 k-points, spin-polarised): 4.4 min on 16 vCPUs (AMD EPYC)."]}}